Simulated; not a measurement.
{"formula": "MgNi2O3(O2)", "space_group": "Cmcm", "property": "band gap", "method": {"name": "HSE06, without phonons or spin–orbit coupling", "program": "dft", "known_error": "In our tests HSE06 left no gap in two magnets that are measured to have one of about 1 eV or more."}, "notes": ["The calculation keeps the crystal's symmetry, so it could miss a gap that needs orbitals or charges to order, or atoms to pair.", "The remaining notes are on the crystal's structure and ground state.", "The crystal's O₂ or O₃ groups have unpaired electrons, which r²SCAN+U spreads into a band. The superoxides of K, Rb and Cs are really insulators (Kováčik et al., 2012, arXiv:1206.1423), and this crystal may well be one too.", "r²SCAN+U can choose the wrong magnetic order, or give one to a crystal that really has none."], "caution": "The crystal's structure or ground state is in some doubt; see the notes after the results.", "values": {"band_gap_eV": 0.0, "sizes_of_the_largest_moments_within_atomic_spheres_μB": {"Ni": 1.4, "O": 0.37}}, "structure": {"cell": {"a": 3.842, "b": 10.577, "c": 10.377}, "sites": [["Mg", "4c", 0, 0.1022, 0.25], ["Ni", "8f", 0, 0.2603, 0.597], ["O", "4c", 0, 0.6402, 0.25], ["O", "8f", 0, 0.0913, 0.6857], ["O", "8f", 0, 0.208, 0.0804]], "relaxed_in": "r²SCAN+U (U = 2.4 eV on Ni)", "starting_structure": "a calculated one from the Alexandria database"}, "ground_state": {"method": "r²SCAN+U", "program": "dft", "energy_above_hull_meV_per_atom": 179, "band_gap_eV": 0.0, "magnetic_order": "antiferromagnetic", "kind_of_order_is_decided_in_this_method": false}, "notes_on_the_results": {"notes": ["The remaining notes are on the crystal's structure and ground state.", "Another structure of this formula, one from the Materials Project in space group P2_1/m, lies 9 meV per atom below the crystal.", "The magnetic order is undecided, since the lowest states are too close to rank with confidence."]}, "run_times": {"this_property": ["HSE06 single point with band energies, 2 runs (32 atoms, 63 k-points, bands at 2 k-points, spin-polarised): 12 min each on 32 vCPUs (Intel Xeon).", "PBEsol+U single point, 2 runs (32 atoms, 6 k-points, spin-polarised): 16 to 20 s each on 4 vCPUs (AMD EPYC).", "PBEsol+U search for the lowest filling of the orbitals (32 atoms, 6 k-points, spin-polarised, light settings): 40 s on 4 vCPUs (AMD EPYC).", "Together these used 13 vCPU-hours."]}}